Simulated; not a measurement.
{"property": "binding energies and charge levels of a defect pair", "host": "zinc-blende GaP", "formula": "GaP", "space_group": "F-43m", "defect": "O on a site of P next to a vacancy of P", "symbol": "O_P–v_P", "method": "The defects' values and the gaps are calculated by DFT, and not measured. The main ones are the hybrid HSE06's, with r²SCAN's beside them where those were obtained. The program is the DFT code, a plane-wave PAW code, at 420 eV, with one mean-value k-point in each supercell. In every functional the cell is held at r²SCAN's lattice, and the host's sites and the distances between them are r²SCAN's. At each charge r²SCAN relaxed many starts in the small cell (sites, bonds made or broken, spins and random moves), and the best of those in the main cell. HSE06 then relaxed the best few at the charges that might be stable, with further starts where a carrier might settle on one atom. In the main cell the lowest states' energies add r²SCAN's change from that k-point to a 2×2×2 mesh. Charged cells have Kumagai and Oba's correction (Phys. Rev. B 89, 195205), by our own code, with the static permittivity. Band edges are the perfect crystal's in the same functional, a hybrid's from a coarse mesh plus r²SCAN's change to a fine one, and they aren't shifted to the measured gap. As a check of the size, r²SCAN's lowest structures were relaxed again in the large cell. There is no spin–orbit coupling, dispersion term or vibrational energy. Each run's spin is collinear and fixed. Open shells with no net spin were tried only on dangling bonds in a covalent crystal, or where some moments had turned over by themselves. Holes on separate anions were mostly tried only with parallel spins, so their net spin is undecided.", "known_error": "Against 60 measured levels of pairs, most of them in Si and none a deep one in an oxide, this method's HSE06 missed by 0.09 eV on average and by at most 0.42, so close levels or spins may be in the wrong order, and 14 of the 60 came out metastable or at or beyond a band's edge. Against 18 measured binding energies HSE06 missed by 0.21 eV on average and by at most 0.74, nearly always binding too strongly. Other functionals' values weren't checked against measurements. Levels in wide-gap oxides and nitrides are probably less sure, since they move with the share of exact exchange. The large cell moved about 95% of r²SCAN's levels and bindings by 0.09 eV or less, though it tends to move a layered host's further. Searching 61 defects again, with three times the random moves, found a lower state in HSE06 for 5 of them, by 0.2 to 0.5 eV, and at 7 of 183 stable charges.", "definitions": "The two parts are nearest neighbours of their kinds of site, and an interstitial lies beside its partner or on an atom beside it. A binding energy is the separate parts' energy less the pair's, so it's positive where they attract. At a fixed charge the parts share it in the cheapest way that their counted states allow, which may leave a hole (h⁺) or an electron (e⁻) to the crystal. At a given Fermi level each has its own stable charge, and electrons come and go at that level. A neutral defect is the lowest of its neutral state and its charged ones with their carriers given to the crystal, at the band's edge or self-trapped. Each charge has the lowest sites, shape and spin that were found for it, so a level may join states on unlike sites. Levels are thermodynamic. Stable charges, structures and unlabelled values are HSE06's. A level at or just beyond an edge is of a localised state, and may lie inside the real gap, above all where HSE06's is too narrow. Another functional's values are for the same charges, from its own valence band, and may lie outside its own gap. They're left out where no such state was obtained in it, or its lowest isn't counted. A state isn't counted if a carrier has over 30% of its weight spread on the far half of the atoms, so shallow, hydrogen-like levels are missing, and such a donor or acceptor shows as charged across the gap. Nor is one in which the host breaks down at an extreme charge, by joining its anions with more holes than the parts bring or by further atoms leaving their sites, though most that have a milder charge's shape do count, as do most pairs with v_O at +2. Such states weren't searched in full. A state's energy is its cell's less the perfect cell's, with its electrons exchanged at the valence band's top and no reservoir for its atoms. Its nearest atoms are in Å from its middle. An atom's moment is the spin in its share of the cell, which can be a neighbour's dangling bond's. A small v is a vacancy.", "notes_with_values_in_HSE06_unless_they_name_another_method": ["Some of these results are doubtful; see the notes after them."], "band_gap_eV": {"HSE06": 2.24, "r2SCAN": 1.84}, "binding_energies": {"at_fixed_charge": [{"reaction": "O_P(+1) + v_P(+1) → O_P–v_P(+2)", "binding_eV": {"HSE06": 0.25, "r2SCAN": 0.23, "r2SCAN_in_the_large_cell": 0.23}}, {"reaction": "O_P(+1) + v_P(-1) → O_P–v_P(0)", "binding_eV": {"HSE06": 1.19, "r2SCAN": 1.17, "r2SCAN_in_the_large_cell": 1.17}}, {"reaction": "O_P(0) + v_P(-1) → O_P–v_P(-1)", "binding_eV": {"HSE06": 1.17}}, {"reaction": "O_P(-1) + v_P(-1) → O_P–v_P(-2)", "doubt": "Undecided, since in HSE06 it would move by +0.7 eV with the rearranged states that aren't counted.", "binding_eV": {"HSE06": 0.66, "r2SCAN": 0.67, "r2SCAN_in_the_large_cell": 0.67}}], "by_fermi_level_in_HSE06": [{"fermi_level": "the valence band's top", "reaction": "O_P(+1) + v_P(+3) + 2 e⁻ → O_P–v_P(+2)", "binding_eV": {"HSE06": -0.09}}, {"fermi_level": "mid-gap", "reaction": "O_P(+1) + v_P(+1) + 2 e⁻ → O_P–v_P(0)", "binding_eV": {"HSE06": 1.12}}, {"fermi_level": "the conduction band's bottom", "reaction": "O_P(-1) + v_P(-3) → O_P–v_P(-2) + 2 e⁻", "doubt": "Undecided, since in HSE06 it would move by +0.7 eV with the rearranged states that aren't counted.", "binding_eV": {"HSE06": 0.34}}], "between_neutral_defects_in_HSE06": {"binding_eV": {"HSE06": 1.58}, "with_their_carriers_in_the_crystal": []}}, "stable_charges_in_HSE06": [2, 0, -1, -2], "charge_transition_levels": [{"transition": "(+2/0)", "above_valence_band_eV": {"HSE06": 0.68, "r2SCAN": 0.41, "r2SCAN_in_the_large_cell": 0.4}, "below_conduction_band_in_HSE06_eV": 1.55}, {"transition": "(0/-1)", "above_valence_band_eV": {"HSE06": 1.4}, "below_conduction_band_in_HSE06_eV": 0.84}, {"transition": "(-1/-2)", "above_valence_band_eV": {"HSE06": 1.99}, "below_conduction_band_in_HSE06_eV": 0.25}], "levels_of_metastable_charges_between": [{"transition": "(+2/+1)", "above_valence_band_eV": {"HSE06": 0.7, "r2SCAN": 0.38, "r2SCAN_in_the_large_cell": 0.37}, "below_conduction_band_in_HSE06_eV": 1.53}, {"transition": "(+1/0)", "above_valence_band_eV": {"HSE06": 0.67, "r2SCAN": 0.43, "r2SCAN_in_the_large_cell": 0.43}, "below_conduction_band_in_HSE06_eV": 1.57}], "parts_alone": {"O_P": {"stable_charges_in_HSE06": [1, 0, -1], "charge_transition_levels": [{"transition": "(+1/0)", "above_valence_band_eV": {"HSE06": 1.38, "r2SCAN": 1.05, "r2SCAN_in_the_large_cell": 1.05}, "below_conduction_band_in_HSE06_eV": 0.85}, {"transition": "(0/-1)", "above_valence_band_eV": {"HSE06": 1.48, "r2SCAN": 1.21, "r2SCAN_in_the_large_cell": 1.2}, "below_conduction_band_in_HSE06_eV": 0.76}]}, "v_P": {"stable_charges_in_HSE06": [3, 1, -1, -3], "charge_transition_levels": [{"transition": "(+3/+1)", "above_valence_band_eV": {"HSE06": 0.17, "r2SCAN": -0.11, "r2SCAN_in_the_large_cell": -0.11}, "below_conduction_band_in_HSE06_eV": 2.07}, {"transition": "(+1/-1)", "above_valence_band_eV": {"HSE06": 1.15, "r2SCAN": 0.87, "r2SCAN_in_the_large_cell": 0.87}, "below_conduction_band_in_HSE06_eV": 1.09}, {"transition": "(-1/-3)", "above_valence_band_eV": {"HSE06": 2.08, "r2SCAN": 1.74, "r2SCAN_in_the_large_cell": 1.75}, "below_conduction_band_in_HSE06_eV": 0.16}], "levels_of_metastable_charges_between": [{"transition": "(+3/+2)", "above_valence_band_eV": {"HSE06": 0.25, "r2SCAN": -0.07, "r2SCAN_in_the_large_cell": -0.06}, "below_conduction_band_in_HSE06_eV": 1.98}, {"transition": "(+2/+1)", "above_valence_band_eV": {"HSE06": 0.09, "r2SCAN": -0.16, "r2SCAN_in_the_large_cell": -0.16}, "below_conduction_band_in_HSE06_eV": 2.15}, {"transition": "(+1/0)", "above_valence_band_eV": {"HSE06": 1.31, "r2SCAN": 0.98, "r2SCAN_in_the_large_cell": 0.97}, "below_conduction_band_in_HSE06_eV": 0.93}, {"transition": "(0/-1)", "above_valence_band_eV": {"HSE06": 1.0, "r2SCAN": 0.77, "r2SCAN_in_the_large_cell": 0.76}, "below_conduction_band_in_HSE06_eV": 1.24}, {"transition": "(-1/-2)", "above_valence_band_eV": {"HSE06": 2.12, "r2SCAN": 1.75, "r2SCAN_in_the_large_cell": 1.76}, "below_conduction_band_in_HSE06_eV": 0.12}, {"transition": "(-2/-3)", "above_valence_band_eV": {"HSE06": 2.04, "r2SCAN": 1.73, "r2SCAN_in_the_large_cell": 1.73}, "below_conduction_band_in_HSE06_eV": 0.2}]}}, "states": [{"method": "HSE06, with r²SCAN's change to the finer mesh in its energy", "charge": 4, "stable_for_fermi_levels_eV": null, "net_spin_μB": 0, "structure": "One O lies 0.48 Å from a 4-fold site of P, with 3 Ga at 1.88 to 2.06 Å. A 4-fold site of P is empty, 4.01 Å from the O.", "energy_eV": {"HSE06": 949.272}, "of_which_Kumagai_Oba_correction_eV": 1.299}, {"method": "HSE06, with r²SCAN's change to the finer mesh in its energy", "charge": 3, "stable_for_fermi_levels_eV": null, "net_spin_μB": 1, "structure": "One O lies 0.39 Å from a 4-fold site of P, with 3 Ga at 1.96 to 2.02 Å. A 4-fold site of P is empty, 3.56 Å from the O. Its largest moments, in μB, are 0.35 on Ga, 0.12 on Ga and 0.12 on Ga.", "energy_eV": {"HSE06": 949.33}, "of_which_Kumagai_Oba_correction_eV": 0.646}, {"method": "HSE06, with r²SCAN's change to the finer mesh in its energy", "charge": 2, "stable_for_fermi_levels_eV": [0.0, 0.68], "net_spin_μB": 0, "structure": "One Ga lies between the sites, with 2 P at 2.39 Å and 1 Ga at 2.71 Å. One O lies 0.49 Å from a 4-fold site of P, with 3 Ga at 1.98 to 2.00 Å. A 4-fold site of P is empty, 1.78 Å from the Ga and 4.27 Å from the O. A 4-fold site of Ga is empty, 1.05 Å from the Ga and 2.85 Å from the O. The two empty sites are 2.36 Å apart. Those two atoms are 3.83 Å apart.", "energy_eV": {"HSE06": 948.749}, "of_which_Kumagai_Oba_correction_eV": 0.242, "nearest_atoms": ["Ga -0.62 -0.88 -0.62", "O 1.76 0.93 1.76", "Ga 2.78 1.90 0.37", "Ga 0.37 1.90 2.78", "Ga 2.76 -0.48 2.76", "P -1.27 -2.02 1.38", "P 1.38 -2.02 -1.27", "Ga -2.54 -0.79 -2.54", "Ga 0.35 2.23 -2.83", "Ga -2.83 2.23 0.35"], "next_state_found": {"method": "HSE06", "higher_by_eV": {"HSE06": 0.35}, "net_spin_μB": 0, "structure": "One O lies 0.49 Å from a 4-fold site of P, with 3 Ga at 1.98 to 2.05 Å. A 4-fold site of P is empty, 3.50 Å from the O."}}, {"method": "HSE06, with r²SCAN's change to the finer mesh in its energy", "charge": 1, "stable_for_fermi_levels_eV": null, "net_spin_μB": 1, "structure": "One Ga lies between the sites, with 2 P at 2.44 to 2.51 Å and 2 Ga at 2.68 to 3.11 Å. One O lies 0.53 Å from a 4-fold site of P, with 3 Ga at 1.97 to 1.99 Å. A 4-fold site of P is empty, 1.47 Å from the Ga and 4.30 Å from the O. A 4-fold site of Ga is empty, 1.12 Å from the Ga and 2.89 Å from the O. The two empty sites are 2.36 Å apart. Those two atoms are 3.79 Å apart. Its largest moments, in μB, are 0.26 on Ga, 0.17 on Ga and 0.17 on Ga.", "energy_eV": {"HSE06": 949.452}, "of_which_Kumagai_Oba_correction_eV": 0.018}, {"method": "HSE06, with r²SCAN's change to the finer mesh in its energy", "charge": 0, "stable_for_fermi_levels_eV": [0.68, 1.4], "net_spin_μB": 0, "structure": "One Ga lies between the sites, with 2 P at 2.42 Å and 1 Ga at 2.52 Å. One O lies 0.54 Å from a 4-fold site of P, with 3 Ga at 1.98 Å. A 4-fold site of P is empty, 1.69 Å from the Ga and 4.30 Å from the O. A 4-fold site of Ga is empty, 1.24 Å from the Ga and 2.90 Å from the O. The two empty sites are 2.36 Å apart. Those two atoms are 4.04 Å apart.", "energy_eV": {"HSE06": 950.119}, "of_which_Kumagai_Oba_correction_eV": 0, "nearest_atoms": ["Ga 0.73 -0.89 0.73", "O -1.81 0.96 -1.81", "Ga -2.78 -0.46 -2.78", "Ga -2.79 1.93 -0.39", "Ga -0.39 1.94 -2.79", "Ga 0.11 1.99 2.23", "Ga 2.23 1.99 0.11", "P 1.25 -2.00 -1.36", "P -1.36 -2.00 1.25", "Ga 2.51 -0.95 2.51"], "next_state_found": {"method": "HSE06, with r²SCAN's change to the finer mesh in its energy", "higher_by_eV": {"HSE06": 0.06}, "net_spin_μB": 0, "structure": "One Ga lies between the sites, with 2 P at 2.48 to 2.59 Å and 2 Ga at 2.50 to 2.77 Å. One O lies 0.55 Å from a 4-fold site of P, with 3 Ga at 1.97 to 1.99 Å. A 4-fold site of P is empty, 1.32 Å from the Ga and 4.32 Å from the O. A 4-fold site of Ga is empty, 1.27 Å from the Ga and 2.91 Å from the O. The two empty sites are 2.36 Å apart. Those two atoms are 3.90 Å apart."}}, {"method": "HSE06, with r²SCAN's change to the finer mesh in its energy", "charge": -1, "stable_for_fermi_levels_eV": [1.4, 1.99], "net_spin_μB": 1, "structure": "One O lies 0.56 Å from a 4-fold site of P, with 3 Ga at 1.97 to 1.98 Å. One Ga lies 0.97 Å from a 4-fold site of P, with 3 Ga at 2.46 to 2.69 Å and 2 P at 2.72 Å. A 4-fold site of Ga is empty, 2.92 Å from the O and 1.48 Å from the Ga. Those two atoms are 3.92 Å apart. Its largest moments, in μB, are 0.19 on Ga, 0.19 on Ga and 0.12 on Ga.", "energy_eV": {"HSE06": 951.515}, "of_which_Kumagai_Oba_correction_eV": 0.182, "nearest_atoms": ["O -1.44 0.94 -1.44", "Ga 1.21 -0.19 1.21", "Ga -2.40 -0.49 -2.40", "Ga 0.00 1.90 -2.41", "Ga -2.41 1.90 0.00", "P 1.60 -1.89 -0.89", "P -0.89 -1.89 1.59", "Ga 2.87 -0.90 2.87", "Ga 0.22 1.79 2.73", "Ga 2.74 1.79 0.22"], "next_state_found": {"method": "HSE06, with r²SCAN's change to the finer mesh in its energy", "higher_by_eV": {"HSE06": 0.26}, "net_spin_μB": 1, "structure": "One O lies 0.54 Å from a 4-fold site of P, with 3 Ga at 1.97 to 1.98 Å. A 4-fold site of P is empty, 4.32 Å from the O. Of the host's other atoms, these have drawn together: Ga–Ga from 3.85 to 2.61 Å and Ga–Ga from 3.85 to 2.75 Å. Its largest moments, in μB, are 0.36 on Ga."}}, {"method": "HSE06, with r²SCAN's change to the finer mesh in its energy", "charge": -2, "stable_for_fermi_levels_eV": [1.99, 2.24], "net_spin_μB": 0, "structure": "One O lies 0.56 Å from a 4-fold site of P, with 3 Ga at 1.97 to 1.99 Å. A 4-fold site of P is empty, 4.33 Å from the O. Of the host's other atoms, these have drawn together: Ga–Ga from 3.85 to 2.58 Å, Ga–Ga from 3.85 to 2.65 Å and Ga–Ga from 3.85 to 2.68 Å.", "energy_eV": {"HSE06": 953.506}, "of_which_Kumagai_Oba_correction_eV": 0.553, "nearest_atoms": ["O 1.53 0.16 1.52", "Ga -0.97 -1.36 -0.58", "Ga -2.13 0.95 -0.47", "Ga 2.48 -1.27 2.48", "Ga 0.07 1.12 2.46", "Ga 2.45 1.14 0.06", "Ga -0.55 1.23 -2.63", "Ga -2.62 -1.58 -2.65"], "next_state_found": {"method": "HSE06, with r²SCAN's change to the finer mesh in its energy", "higher_by_eV": {"HSE06": 0.08}, "net_spin_μB": 0, "structure": "One O lies 0.58 Å from a 4-fold site of P, with 3 Ga at 1.96 to 1.98 Å. A 4-fold site of P is empty, 4.36 Å from the O. Of the host's other atoms, these have drawn together: Ga–Ga from 3.85 to 2.79 Å and Ga–Ga from 3.85 to 2.65 Å."}}, {"method": "HSE06, with r²SCAN's change to the finer mesh in its energy", "charge": -3, "stable_for_fermi_levels_eV": null, "net_spin_μB": 1, "structure": "One O lies 0.57 Å from a 4-fold site of P, with 3 Ga at 1.96 to 1.99 Å. A 4-fold site of P is empty, 4.34 Å from the O. Of the host's other atoms, these have drawn together: Ga–Ga from 3.85 to 2.73 Å, Ga–Ga from 3.85 to 2.80 Å, Ga–Ga from 3.85 to 2.71 Å and Ga–Ga from 3.85 to 2.86 Å. Its largest moments, in μB, are 0.18 on Ga and 0.17 on Ga.", "energy_eV": {"HSE06": 955.875}, "of_which_Kumagai_Oba_correction_eV": 1.128}], "search": {"charges_tried": [-4, -3, -2, -1, 0, 1, 2, 3, 4, 5, 6], "r2SCAN_relaxations_in_the_small_cell": 549, "r2SCAN_relaxations_in_the_main_cell": 122, "HSE06_relaxations": 43}, "host_crystal": {"lattice": "relaxed in r²SCAN", "primitive_cell_Å": ["2.7255 -2.7255 0.0000", "-2.7255 0.0000 -2.7255", "2.7255 2.7255 0.0000"], "atoms_Å": ["Ga 0.0000 0.0000 0.0000", "P 1.3628 -1.3628 -1.3627"], "static_permittivity_in_r2SCAN_xx_yy_zz": [11.4, 11.4, 11.4], "supercells": {"small": {"atoms": 64, "nearest_image_Å": 10.9}, "main": {"atoms": 216, "nearest_image_Å": 16.4, "matrix": [[-3, -6, -3], [-3, 0, 3], [-3, 0, -3]], "k_point": [0.23, -0.23, -0.25]}, "large": {"atoms": 512, "nearest_image_Å": 21.8}}}, "notes_on_the_results": {"notes_with_values_in_HSE06_unless_they_name_another_method": ["O_P–v_P(+2) has more of the host's atoms off their sites than at +4, so its further carriers may be held by the rearranged host as much as by the defect.", "O_P–v_P(0) has more of the host's atoms off their sites than at +4, so its further carriers may be held by the rearranged host as much as by the defect.", "O_P–v_P(-1) is metastable: in r²SCAN the same atoms are 0.32 eV lower as another defect, which isn't counted and wasn't itself searched. There: One Ga lies 0.91 Å from a 4-fold site of P, with 3 Ga at 2.45 to 2.67 Å and 2 P at 2.78 Å. One O lies 0.55 Å from a 4-fold site of P, with 3 Ga at 1.98 to 1.99 Å. A 4-fold site of Ga is empty, 1.54 Å from the Ga and 2.91 Å from the O. Those two atoms are 3.94 Å apart. Its largest moments, in μB, are 0.18 on Ga, 0.17 on Ga and 0.11 on Ga.", "O_P–v_P(-1) has more of the host's atoms off their sites than at +4, so its further carriers may be held by the rearranged host as much as by the defect.", "O_P–v_P(-2) is metastable: in r²SCAN the same atoms are 0.73 eV lower as another defect, which isn't counted and wasn't itself searched. There: One Ga lies on a 4-fold site of P, with 3 Ga at 2.37 to 2.38 Å. One O lies 0.55 Å from a 4-fold site of P, with 3 Ga at 1.98 to 1.99 Å. A 4-fold site of Ga is empty, 2.28 Å from the Ga and 2.91 Å from the O. Those two atoms are 4.30 Å apart.", "O_P–v_P(-2) is metastable: in HSE06 the same atoms are 0.68 eV lower as another defect, which isn't counted and wasn't itself searched. There: One O lies 0.55 Å from a 4-fold site of P, with 3 Ga at 1.98 to 1.99 Å. One Ga lies on a 4-fold site of P, with 3 Ga at 2.38 to 2.40 Å. A 4-fold site of Ga is empty, 2.91 Å from the O and 2.20 Å from the Ga. Those two atoms are 4.25 Å apart.", "In r²SCAN, at some Fermi levels, the atoms of O_P–v_P are lower as another defect of charge -2, which isn't counted. There: One Ga lies on a 4-fold site of P, with 3 Ga at 2.37 to 2.38 Å. One O lies 0.55 Å from a 4-fold site of P, with 3 Ga at 1.98 to 1.99 Å. A 4-fold site of Ga is empty, 2.28 Å from the Ga and 2.91 Å from the O. Those two atoms are 4.30 Å apart.", "v_P(-3) is metastable: in r²SCAN the same atoms are 0.50 eV lower as another defect, which isn't counted and wasn't itself searched. There: One Ga lies on a 4-fold site of P, with 3 Ga at 2.39 Å. A 4-fold site of Ga is empty, 2.23 Å from the Ga.", "In r²SCAN, at some Fermi levels, the atoms of v_P are lower as another defect of charge -3, which isn't counted. There: One Ga lies on a 4-fold site of P, with 3 Ga at 2.39 Å. A 4-fold site of Ga is empty, 2.23 Å from the Ga.", "The search of v_P(-3) was cut short, or few of its relaxations ended as this defect, so a lower state may be missing."]}, "run_times": ["search of many r²SCAN relaxations, four at a time, in the small cell, 16 runs (63 to 64 atoms): 765 to 1,529 s each on 16 vCPUs (AMD EPYC).", "r²SCAN relaxation, in the main cell, 124 runs: 4 to 22 s each on one H100.", "HSE06 band edges, in the primitive cell (2 atoms): 6 s on 32 vCPUs (AMD EPYC).", "r²SCAN band edges, in the primitive cell, 2 runs (2 atoms): 5 to 24 s each on 32 vCPUs (AMD EPYC).", "HSE06 relaxation, in the main cell, 44 runs: 10 to 58 s each on one H100.", "r²SCAN single point, in the main cell on 2×2×2 k-points, 45 runs: 7 to 13 s each on one H100.", "r²SCAN single point, in the main cell, 19 runs: 4 to 6 s each on one H100.", "r²SCAN relaxation, in the large cell, 8 runs: 11 to 30 s each on one H100."]}